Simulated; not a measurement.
{"formula": "MgZr(BO3)2", "space_group": "R-3", "property": "effective masses", "method": {"name": "r²SCAN without spin–orbit coupling or phonons, as the bare bands' conductivity masses, averaged over each edge's carriers at 300 K", "program": "The DFT code and BoltzTraP2 26.3.1"}, "notes": ["A carrier's mass is the harmonic mean over directions.", "The distance to the next band is the least at one k-point, among the states within 0.1 eV of the edge.", "Coordinates of k are in the reciprocal axes of the conventional cell.", "The remaining notes are on the crystal's structure and ground state.", "The gap in r²SCAN is typically 20 to 30% too narrow, by our tests."], "caution": "Some of these results are doubtful; see the notes after them.", "values": {"electron_mass_mₑ": 3.0, "electron_masses_by_direction_mₑ": {"in the ab plane": 2.2, "along c": 12}, "electron_density_of_states_mass_mₑ": 7.9, "effective_density_of_conduction_states_at_300_K_per_cm3": 5.6e+20, "conduction_bottom_at": "zone-boundary point k = (0, 0.5, 1)", "distance_to_the_next_conduction_band_eV": 0.23, "hole_mass_mₑ": 2.8, "hole_masses_by_direction_mₑ": {"in the ab plane": 2.2, "along c": 5.7}, "hole_density_of_states_mass_mₑ": 6.8, "effective_density_of_valence_states_at_300_K_per_cm3": 4.4e+20, "valence_top_at": "zone-boundary point k = (0.5, 0, 0.5)", "distance_to_the_next_valence_band_eV": 0.17}, "structure": {"cell": {"a": 4.753, "c": 15.169}, "sites": [["Mg", "3a", 0, 0, 0], ["Zr", "3b", 0, 0, 0.5], ["B", "6c", 0, 0, 0.2515], ["O", "18f", 0.0021, 0.2908, 0.2502]], "relaxed_in": "r²SCAN", "starting_structure": "a calculated one, made by putting other elements into a structure from the Materials Project or the Crystallography Open Database and relaxing it with the learned potential PET-OMat"}, "ground_state": {"method": "r²SCAN", "program": "dft", "energy_above_hull_meV_per_atom": 16, "magnetic_order": "none"}, "notes_on_the_results": {"on_the_method": {"known_error": "We have no test on bands as narrow as its electrons', whose masses depend strongly on the functional, and whose real carriers often hop as small polarons, while in our tests the holes' masses of nine semiconductors were 13% off HSE06's."}}, "run_times": {"this_property": ["r²SCAN single point with band energies (10 atoms, 100 k-points, bands at 114 k-points): 10 s on 4 vCPUs (AMD EPYC).", "r²SCAN single point with band energies, 4 runs (10 atoms, 100 k-points): from 7 s (bands at 263 k-points) to 9 s (bands at 320 k-points) on 16 vCPUs (AMD EPYC), summing to 33 s.", "BoltzTraP2, band interpolation and Boltzmann transport (10 atoms, 4 bands, 627 irreducible k-points): 9 s on 4 vCPUs (AMD EPYC).", "Together these used 10 vCPU-minutes."]}}